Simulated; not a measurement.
{"material": "amorphous SiO₂/largely crystalline HfO₂ with an oxide layer of Ga, at 3.6×10¹⁴ cations/cm²", "family": "thinner and thicker dipole layers between amorphous silica and largely crystalline hafnia", "design": {"dopant": "Ga", "codopant": null, "share": 50, "cations": 4}, "added_cations_1e14_per_cm2": {"Ga": 3.63}, "method": "Learned potentials made this structure. NEP89 quenched the two films, and PET-MAD relaxed them, and then, with every mass set to 25 u, melted the middle of the stack at 5000 K, held it at 3200 K for 4.5 ps, cooled it to 1400 K in 9 ps and then to 100 K, and relaxed it. r²SCAN at 500 eV (PAW, Γ point, dipole correction) then relaxed it for up to 12 steps, towards 0.12 eV/Å. Atoms tagged 0 stayed where the potentials put them, and those tagged 2 moved as one body. The undoped stacks' and crystalline oxides' values were calculated beforehand in the DFT code, with the same PAW files. A threshold shift is the vacuum step of a blank, which is the same stack with a layer of HfO₂, less this stack's. The blank's layer has as many cations as this one. What HSE06 adds to the blank is taken from a blank with eight. No cell was tested for whether bonds still join the silica to the hafnia.", "check_against_measurements": "At this dose the method failed its check. With La, Al and Y, mean shifts from the blank were 0.165 V off, where predicting no shift gives 0.166, though the three came out in the measured order. From the stack with no layer, which wasn't the check's zero, they were 0.05 V off. The measured values were interpolated or scaled from other doses, and the other elements and quantities are unchecked at this one. No measured shift was compared for Ga.", "limits": "There is no silicon channel, gate metal or fixed charge, and the layer was put at the interface by hand. The potentials have no explicit long-range electrostatics. PET-MAD's energies favour large dipoles more than r²SCAN's do, so it probably exaggerates differences between layers. The slab's free faces can set its gap. The melt's height is fixed by an assumed volume for each oxide, which the added thickness mostly repeats.", "note": "This is one small glass. Its step scatters from glass to glass by 0.6 to 1.2 V, depending on the layer, so only the mean of many is a prediction. A state's shares are as the DFT code divides it among the atoms, and another division would give other shares.", "zero_of_the_shifts": "The blank only adds HfO₂ to HfO₂, which should shift nothing, yet its vacuum step lies 0.21 ± 0.05 V from that of the stack with no layer, for an unknown cause. So the zero of these shifts is unsure by about that much, and those from the blank were mostly more negative than the measured ones.", "threshold_shift_of_all_cells_V": {"mean": 0.1, "standard_error": 0.074, "cells": 126, "mean_from_the_stack_with_no_layer": 0.311}, "r2SCAN": {"vacuum_step_hafnia_less_silica_eV": -3.262, "slab_gap_eV": 3.351, "highest_filled_state_shares": {"Si": 0.03, "O": 0.96, "Hf": 0.0, "Ga": 0.01}, "lowest_empty_state_shares": {"Si": 0.0, "O": 0.4, "Hf": 0.6, "Ga": 0.0}, "threshold_shift_V": 1.046, "largest_force_left_eV_per_angstrom": 0.095, "dopants": {"Ga": {"effective_coordination_number": 3.82, "oxygen_bond_angstrom": 1.831, "share_of_its_oxygens_on_Si": 0.86, "share_of_its_oxygens_on_Hf": 0.29}}, "Si_O_Si_bridges": 41, "oxygens_on_one_Si": 14, "O_O_bonds": 0}, "structure_from_the_learned_potentials": {"cell_angstrom": [10.5, 10.5, 28.0], "elements": "Si O Si Si Si O O Si O O Si O O O O O Si O Si O O O O Si O Si Si O O O O Si O O O Si Si Si O O O Si Si Si Si O Si O O O O O O Si O O Si O O O O O O O O O Si O O Si O O Hf Hf O O O O Hf O Hf O O O O O O O Hf O O O O Hf Hf O O O Hf Hf O O Hf Hf O O O Hf O O O O O O O Hf Hf O Hf O O O O O O O O Hf O Hf O Hf Hf O O Hf O Hf O Hf O Hf Hf O O O Ga O O Ga O Ga O Ga", "tags": "0001010000011000011101010110001101000011101101101010110000110100111010112122212111221112112122221221222122112211222122111122111212112112212211111111111111", "positions_angstrom": [[4.517, 4.554, 6.389], [3.075, 4.313, 7.082], [4.161, 9.939, 6.406], [8.498, 3.753, 11.689], [8.043, 7.101, 6.472], [4.517, 0.533, 10.322], [4.951, 3.144, 5.732], [3.866, 0.668, 8.887], [1.1, 3.578, 8.749], [8.564, 9.489, 8.838], [5.426, 1.963, 6.749], [9.919, 0.207, 11.106], [0.786, 9.121, 13.049], [9.339, 2.092, 8.477], [1.422, 2.11, 6.642], [8.844, 5.83, 5.875], [1.598, 0.598, 7.222], [8.963, 1.396, 14.193], [7.648, 2.24, 13.946], [7.745, 9.252, 11.436], [9.036, 8.365, 6.534], [3.677, 7.073, 13.199], [6.899, 2.22, 7.315], [9.298, 4.488, 14.459], [2.257, 0.732, 8.701], [4.029, 5.538, 13.511], [9.014, 9.477, 10.427], [7.51, 6.721, 7.969], [4.508, 1.939, 8.103], [8.569, 0.456, 6.58], [2.105, 10.111, 11.156], [7.228, 8.414, 12.743], [5.689, 4.797, 7.496], [8.84, 10.141, 17.035], [2.621, 10.382, 6.187], [6.006, 6.187, 8.268], [9.541, 4.578, 6.591], [8.461, 1.982, 7.096], [5.673, 6.124, 9.863], [7.461, 4.748, 10.99], [10.304, 8.437, 10.679], [9.264, 9.726, 7.37], [1.204, 9.285, 14.568], [9.168, 7.575, 15.054], [1.624, 3.633, 7.196], [2.704, 4.581, 13.328], [0.645, 9.635, 11.492], [5.227, 0.574, 5.934], [5.157, 5.095, 12.389], [0.638, 4.596, 6.331], [1.386, 2.17, 13.299], [5.017, 7.252, 7.547], [9.42, 6.052, 14.704], [6.23, 5.734, 11.341], [9.304, 4.631, 8.224], [4.519, 5.859, 5.398], [5.155, 7.275, 5.921], [0.322, 10.137, 7.415], [9.664, 3.394, 10.651], [3.938, 0.025, 13.418], [6.736, 7.377, 5.537], [0.635, 0.146, 15.232], [4.384, 8.617, 5.5], [4.37, 9.854, 8.046], [5.995, 8.922, 13.653], [8.939, 2.483, 17.072], [2.779, 2.958, 13.341], [8.979, 3.137, 6.074], [0.134, 8.249, 15.388], [10.008, 3.449, 9.109], [7.568, 2.616, 12.372], [10.464, 3.613, 15.192], [3.637, 2.969, 21.082], [2.066, 6.383, 18.413], [8.88, 1.558, 20.597], [3.639, 1.597, 22.556], [1.889, 4.087, 20.78], [3.621, 2.704, 18.955], [0.138, 2.972, 21.077], [7.139, 2.692, 18.905], [5.253, 1.532, 18.436], [3.808, 0.143, 18.74], [5.385, 1.558, 20.596], [3.634, 6.856, 22.527], [1.828, 5.15, 16.784], [10.249, 8.062, 18.799], [8.436, 8.34, 13.866], [1.892, 9.344, 20.768], [5.399, 6.688, 18.486], [6.955, 5.42, 18.298], [7.137, 4.417, 22.6], [0.208, 5.52, 18.707], [3.634, 4.414, 22.602], [0.14, 8.227, 21.048], [5.385, 5.565, 22.166], [8.886, 4.084, 20.785], [5.027, 0.111, 16.44], [3.643, 9.653, 22.586], [8.89, 0.302, 22.174], [0.247, 9.373, 17.341], [5.385, 4.085, 20.79], [0.139, 4.417, 22.595], [7.14, 8.223, 21.052], [3.553, 4.007, 16.454], [0.136, 6.857, 22.52], [5.383, 6.812, 20.574], [3.934, 5.403, 18.075], [8.891, 6.536, 18.407], [5.394, 9.341, 20.771], [1.889, 6.816, 20.57], [1.903, 2.664, 16.931], [9.403, 4.365, 12.878], [7.134, 1.599, 22.558], [0.141, 9.654, 22.586], [0.139, 1.598, 22.547], [8.805, 1.161, 18.52], [3.641, 8.224, 21.05], [7.134, 6.857, 22.529], [7.354, 3.758, 17.133], [3.707, 7.894, 18.954], [6.885, 0.201, 18.492], [7.831, 3.741, 14.861], [8.881, 6.813, 20.571], [7.144, 9.654, 22.591], [8.984, 5.023, 17.012], [1.866, 7.956, 17.304], [0.122, 0.279, 18.785], [1.889, 5.565, 22.159], [8.389, 7.65, 16.517], [7.134, 2.971, 21.083], [0.227, 2.762, 18.971], [7.004, 9.237, 17.152], [8.887, 5.565, 22.161], [1.97, 10.43, 17.194], [7.193, 8.004, 18.82], [5.392, 0.303, 22.175], [1.893, 1.56, 20.595], [0.236, 3.93, 17.302], [8.889, 9.342, 20.769], [1.892, 0.303, 22.172], [3.584, 2.568, 14.804], [1.957, 1.426, 18.526], [3.554, 9.216, 17.278], [5.331, 8.009, 16.927], [6.886, 6.965, 12.145], [4.404, 5.224, 15.092], [4.703, 1.042, 14.784], [3.646, 2.442, 12.12], [5.395, 3.048, 16.953], [4.168, 8.7, 13.716], [6.387, 1.549, 14.559], [3.448, 0.696, 11.728], [2.75, 8.939, 15.05], [0.165, 1.776, 14.523]]}, "structure_after_r2SCAN": {"cell_angstrom": [10.5, 10.5, 28.0], "elements": "Si O Si Si Si O O Si O O Si O O O O O Si O Si O O O O Si O Si Si O O O O Si O O O Si Si Si O O O Si Si Si Si O Si O O O O O O Si O O Si O O O O O O O O O Si O O Si O O Hf Hf O O O O Hf O Hf O O O O O O O Hf O O O O Hf Hf O O O Hf Hf O O Hf Hf O O O Hf O O O O O O O Hf Hf O Hf O O O O O O O O Hf O Hf O Hf Hf O O Hf O Hf O Hf O Hf Hf O O O Ga O O Ga O Ga O Ga", "tags": "0001010000011000011101010110001101000011101101101010110000110100111010112122212111221112112122221221222122112211222122111122111212112112212211111111111111", "positions_angstrom": [[4.517, 4.554, 6.389], [3.075, 4.313, 7.082], [4.161, 9.939, 6.406], [8.446, 3.867, 11.648], [8.043, 7.101, 6.472], [4.475, 0.573, 10.347], [4.951, 3.144, 5.732], [3.866, 0.668, 8.887], [1.1, 3.578, 8.749], [8.564, 9.489, 8.838], [5.426, 1.963, 6.749], [9.851, 0.264, 11.101], [0.7, 9.178, 13.038], [9.339, 2.092, 8.477], [1.422, 2.11, 6.642], [8.844, 5.83, 5.875], [1.598, 0.598, 7.222], [8.836, 1.602, 14.297], [7.544, 2.453, 13.959], [7.667, 9.32, 11.371], [9.036, 8.365, 6.534], [3.553, 7.293, 13.142], [6.899, 2.22, 7.315], [9.177, 4.723, 14.399], [2.257, 0.732, 8.701], [3.907, 5.757, 13.439], [8.977, 9.517, 10.415], [7.51, 6.721, 7.969], [4.508, 1.939, 8.103], [8.569, 0.456, 6.58], [2.041, 10.227, 11.211], [7.131, 8.537, 12.691], [5.689, 4.797, 7.496], [8.677, 10.43, 17.002], [2.621, 10.382, 6.187], [6.006, 6.187, 8.268], [9.541, 4.578, 6.591], [8.461, 1.982, 7.096], [5.636, 6.221, 9.857], [7.382, 4.835, 10.968], [10.268, 8.494, 10.691], [9.264, 9.726, 7.37], [1.095, 9.463, 14.537], [9.037, 7.805, 15.03], [1.624, 3.633, 7.196], [2.585, 4.8, 13.254], [0.583, 9.707, 11.485], [5.227, 0.574, 5.934], [5.054, 5.268, 12.369], [0.638, 4.596, 6.331], [1.238, 2.419, 13.228], [5.017, 7.252, 7.547], [9.286, 6.28, 14.685], [6.175, 5.846, 11.333], [9.304, 4.631, 8.224], [4.519, 5.859, 5.398], [5.155, 7.275, 5.921], [0.322, 10.137, 7.415], [9.617, 3.448, 10.649], [3.85, 0.248, 13.404], [6.736, 7.377, 5.537], [0.534, 0.35, 15.138], [4.384, 8.617, 5.5], [4.37, 9.854, 8.046], [5.878, 9.068, 13.554], [8.766, 2.77, 17.042], [2.647, 3.178, 13.263], [8.979, 3.137, 6.074], [-0.003, 8.474, 15.388], [10.008, 3.449, 9.109], [7.529, 2.739, 12.371], [10.334, 3.865, 15.158], [3.457, 3.275, 21.029], [1.914, 6.669, 18.359], [8.7, 1.864, 20.544], [3.459, 1.902, 22.503], [1.71, 4.393, 20.727], [3.451, 3.007, 18.915], [-0.042, 3.278, 21.024], [6.964, 2.996, 18.856], [5.082, 1.829, 18.384], [3.633, 0.448, 18.687], [5.206, 1.864, 20.543], [3.455, 7.162, 22.474], [1.678, 5.438, 16.735], [10.063, 8.369, 18.765], [8.323, 8.564, 13.836], [1.712, 9.649, 20.715], [5.236, 6.993, 18.431], [6.777, 5.725, 18.226], [6.958, 4.723, 22.548], [0.052, 5.832, 18.646], [3.454, 4.72, 22.549], [-0.039, 8.533, 20.995], [5.206, 5.871, 22.113], [8.706, 4.39, 20.732], [4.878, 0.405, 16.416], [3.464, 9.959, 22.533], [8.711, 0.608, 22.121], [0.079, 9.664, 17.3], [5.206, 4.39, 20.737], [-0.04, 4.723, 22.542], [6.96, 8.529, 20.999], [3.392, 4.292, 16.382], [-0.043, 7.162, 22.467], [5.203, 7.118, 20.521], [3.784, 5.704, 18.007], [8.719, 6.827, 18.358], [5.215, 9.647, 20.718], [1.71, 7.122, 20.517], [1.741, 2.936, 16.876], [9.309, 4.569, 12.828], [6.955, 1.905, 22.504], [-0.038, 9.96, 22.533], [-0.04, 1.904, 22.494], [8.631, 1.451, 18.474], [3.462, 8.53, 20.997], [6.955, 7.163, 22.476], [7.188, 4.047, 17.074], [3.544, 8.195, 18.905], [6.716, 0.496, 18.454], [7.708, 3.991, 14.809], [8.702, 7.119, 20.518], [6.964, 9.96, 22.538], [8.818, 5.297, 16.991], [1.695, 8.245, 17.282], [-0.045, 0.581, 18.738], [1.709, 5.871, 22.106], [8.239, 7.918, 16.481], [6.955, 3.276, 21.03], [0.062, 3.07, 18.925], [6.843, 9.541, 17.108], [8.707, 5.87, 22.108], [1.797, 10.713, 17.15], [7.02, 8.31, 18.777], [5.213, 0.608, 22.122], [1.714, 1.866, 20.542], [0.081, 4.228, 17.251], [8.71, 9.648, 20.716], [1.713, 0.608, 22.119], [3.428, 2.811, 14.747], [1.79, 1.715, 18.472], [3.39, 9.508, 17.217], [5.179, 8.309, 16.878], [6.872, 7.035, 12.182], [4.262, 5.471, 15.034], [4.566, 1.306, 14.741], [3.521, 2.633, 12.058], [5.221, 3.342, 16.91], [4.053, 8.92, 13.65], [6.255, 1.826, 14.586], [3.356, 0.88, 11.684], [2.641, 9.152, 15.037], [0.057, 2.005, 14.479]]}, "run_times": ["melt and quench of 2 cells with the learned potential PET-MAD, 64 runs (154 atoms): 1,950 to 4,652 s each on 4 vCPUs (AMD EPYC, Intel Xeon).", "r²SCAN relaxation, 128 runs (154 atoms): 86 to 663 s each on 16 vCPUs (AMD EPYC, Intel Xeon).", "HSE06 single point, 4 runs (154 atoms): 330 to 685 s each on 16 vCPUs (AMD EPYC, Intel Xeon)."]}